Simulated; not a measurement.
{"formula": "YVO4", "space_group": "I4_1/amd", "property": "Seebeck coefficient against doping and temperature", "of": {"carriers": "holes"}, "method": {"name": "Boltzmann equation at a constant relaxation time, on HSE06's bands with spin–orbit coupling, as our own script fitted them to its levels and r²SCAN's", "program": "The DFT code and BoltzTraP2 26.3.1", "known_error": "In our only tests with gaps over 1 eV in r²SCAN, on three oxides and TiCoSb, whose gaps reach 2.2 eV, it fell short of all 14 measured coefficients, typically by a third."}, "notes": ["BoltzTraP2 interpolated the bands from 112 k-points that symmetry leaves distinct, and misses further points near the edges by about 1 meV.", "Each mass is that of one parabolic band with as many holes and the same conductivity or Seebeck coefficient.", "The values without an axis are for grains of all orientations side by side.", "While one sign of carrier conducts, the coefficient depends on how the relaxation time changes with energy, and not on its length. The second set of values has scattering in proportion to the density of states, which in doped crystals missed measurements by more, nearly always falling short, and sometimes had the wrong sign.", "Doping only moves the Fermi level in the static crystal's bands, which is crude at 10²¹ per cm³. Phonon drag and polarons are left out, and whether the crystal can be so doped or so heated isn't calculated.", "The remaining notes are on the crystal's structure and ground state.", "In our tests on thirteen oxides of pentavalent V, the gap in r²SCAN was from 13% narrower than the measured one to 30% wider, and more often wider."], "caution": "Some of these results are doubtful; see the notes after them.", "structure": {"origin_choice": 2, "cell": {"a": 7.129, "c": 6.284}, "sites": [["Y", "4a", 0, 0.75, 0.125], ["V", "4b", 0, 0.25, 0.375], ["O", "16h", 0, 0.066, 0.2014]], "relaxed_in": "r²SCAN", "starting_structure": "a measured one from the Crystallography Open Database"}, "values": {"net_doping_per_cm3": [1e+18, 1e+19, 1e+20, 1e+21], "seebeck_coefficient_microvolt_per_K": {"300 K": [707, 509, 312, 136], "600 K": [811, 613, 415, 228], "900 K": [866, 668, 470, 275]}, "seebeck_coefficient_with_scattering_by_density_of_states_microvolt_per_K": {"300 K": [662, 464, 268, 91], "600 K": [748, 550, 352, 166], "900 K": [807, 609, 412, 222]}, "seebeck_coefficient_by_axis_microvolt_per_K": {"a": {"300 K": [697, 499, 303, 126], "600 K": [799, 601, 404, 218], "900 K": [858, 659, 462, 269]}, "c": {"300 K": [747, 549, 351, 165], "600 K": [843, 645, 447, 253], "900 K": [885, 687, 488, 291]}}, "conductivity_over_relaxation_time_1e18_per_ohm_m_s": {"300 K": [0.0073, 0.073, 0.73, 7.2], "600 K": [0.0072, 0.072, 0.72, 7.1], "900 K": [0.007, 0.07, 0.7, 6.9]}, "conductivity_over_relaxation_time_by_axis_1e18_per_ohm_m_s": {"a": {"300 K": [0.0088, 0.088, 0.87, 8.2], "600 K": [0.0079, 0.079, 0.79, 7.7], "900 K": [0.0074, 0.074, 0.74, 7.2]}, "c": {"300 K": [0.0042, 0.042, 0.43, 5.3], "600 K": [0.0056, 0.056, 0.56, 6.0], "900 K": [0.0062, 0.062, 0.62, 6.3]}}, "fermi_level_below_the_valence_band_top_eV": {"300 K": [-0.15, -0.09, -0.03, 0.06], "600 K": [-0.35, -0.23, -0.11, 0.02], "900 K": [-0.58, -0.4, -0.22, -0.03]}, "conductivity_mass_in_electron_masses": {"300 K": [3.9, 3.9, 3.9, 3.9], "600 K": [3.9, 3.9, 3.9, 4.0], "900 K": [4.0, 4.0, 4.0, 4.1]}, "seebeck_mass_in_electron_masses": {"300 K": [5.2, 5.2, 5.2, 5.3], "600 K": [5.8, 5.8, 5.9, 6.1], "900 K": [6.0, 6.0, 6.0, 6.0]}, "highest_power_factor_over_relaxation_time_1e10_W_per_m_K2_s": {"300 K": 13, "600 K": 37, "900 K": 53}, "doping_at_that_power_factor_per_cm3": {"300 K": 1e+21, "600 K": 1e+21, "900 K": 1e+21}, "seebeck_coefficient_at_that_power_factor_microvolt_per_K": {"300 K": 136, "600 K": 228, "900 K": 275}, "gap_of_these_bands_eV": 4.49}, "ground_state": {"method": "r²SCAN", "program": "dft", "energy_above_hull_meV_per_atom": 0, "magnetic_order": "none"}, "notes_on_the_results": {"notes": ["The bands are r²SCAN's, corrected by a fit to HSE06's own levels at 42 k-points. Near the edges the fit misses a point that is left out of it by about 1 meV, on average.", "The bands have a gap of 4.49 eV, against a gap of 3.34 eV in r²SCAN with spin–orbit coupling.", "Within 0.3 eV of their top, the valence bands have maxima at Γ (one valley), at a point near k = (0, 0, 0.38) (2 valleys, 0.17 eV lower) and at a point near k = (0, 0, 0.4) (2 valleys, 0.19 eV lower). Here k is in the reciprocal axes of the conventional cell. Valleys with a barrier of under 15 meV between them count as one.", "The highest power factor is sought among the dopings of 10¹⁷ to 10²¹ per cm³ that give the coefficient the carriers' own sign, and leave the Fermi level within 0.5 eV of the gap. At 300, 600 and 900 K it is still rising at one of those limits.", "The remaining notes are on the crystal's structure and ground state.", "Only estimates put some other structures of this formula higher, so one may still be lower. They rest on stored DFT results in the DFT code's r²SCAN and the DFT code's r²SCAN+rVV10, shifted by a fit to the scale of the DFT code's r²SCAN. Only the shift depends on structures that a learned potential relaxed."]}, "run_times": {"this_property": ["r²SCAN+SOC single point with band energies, 2 runs (12 atoms, 4×4×4 k-mesh): 35 s (bands at 36 k-points) and 35 s (bands at 101 k-points) on 16 vCPUs.", "r²SCAN+SOC single point with band energies, 2 runs (12 atoms, 4×4×4 k-mesh): 43 s (bands at 3 k-points) and 53 s (bands at 6 k-points) on 4 vCPUs (Intel Xeon).", "Gaussian-process model of a hybrid's correction to the bands, 3 runs: 1 to 2 s each on 4 vCPUs (AMD EPYC), summing to 5 s.", "HSE06+SOC single point with band energies, 2 runs (12 atoms, 3×3×3 k-mesh, light settings): 9.4 min (bands at 16 k-points) and 10 min (bands at 20 k-points) on 16 vCPUs.", "BoltzTraP2, band interpolation and Boltzmann transport (12 atoms, 12 bands, 112 irreducible k-points): 7 s on 4 vCPUs (AMD EPYC).", "BoltzTraP2, band interpolation and search for valleys (12 atoms, 12 bands, 112 irreducible k-points): 3 s on 4 vCPUs (AMD EPYC).", "Together these used 5.6 vCPU-hours."]}}